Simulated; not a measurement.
{"formula": "MgMnB14", "space_group": "Imma", "property": "band gap", "method": {"name": "HSE06, without phonons or spin–orbit coupling", "program": "dft", "known_error": "In our tests on 44 magnetic insulators of 3d metals, HSE06 missed the measured gap, mostly an edge of absorption, by 0.7 eV on average, and was usually too wide."}, "notes": ["HSE06 can hold up moments and open a false gap in a compound that is really a metal, as many with one d electron or a mixed valence are.", "Coordinates of k are in the reciprocal axes of the conventional cell.", "The remaining notes are on the crystal's structure and ground state.", "r²SCAN can choose the wrong magnetic order, or give one to a crystal that really has none."], "caution": "The crystal's structure or ground state is in some doubt; see the notes after the results.", "structure": {"cell": {"a": 5.924, "b": 10.414, "c": 8.118}, "sites": [["Mg", "4e", 0, 0.25, 0.637], ["Mn", "4c", 0.25, 0.25, 0.25], ["B", "8h", 0, 0.0833, 0.1745], ["B", "8h", 0, 0.1408, 0.3818], ["B", "8h", 0, 0.1665, 0.973], ["B", "16j", 0.1571, 0.0642, 0.8369], ["B", "16j", 0.2469, 0.0789, 0.0454]], "relaxed_in": "r²SCAN", "starting_structure": "a calculated one from the Alexandria database"}, "values": {"band_gap_eV": 0.75, "gap_type": "direct", "valence_top_at": "zone-boundary point k = (0.5, 0, 0.5)", "conduction_bottom_at": "zone-boundary point k = (0.5, 0, 0.5)", "least_direct_gap_eV": 0.75}, "ground_state": {"method": "r²SCAN", "program": "dft", "energy_above_hull_meV_per_atom": 32, "band_gap_eV": 0.08, "magnetic_order": "antiferromagnetic"}, "notes_on_the_results": {"notes": ["The remaining notes are on the crystal's structure and ground state.", "Calculated moments can open a gap as narrow as this crystal's in one that is really a metal, as r²SCAN's do in TaSe₂, though a real gap may also be wider."]}, "run_times": {"this_property": ["HSE06 single point with band energies, 2 runs (32 atoms, 32 k-points, spin-polarised): 33 s (bands at 1 k-point) and 45 s (bands at 7 k-points) on 16 vCPUs (AMD EPYC).", "HSE06 single point (32 atoms, 32 k-points, spin-polarised): 26 s on 16 vCPUs (AMD EPYC).", "Together these used 28 vCPU-minutes."]}}